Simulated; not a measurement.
{"formula": "Y2O3", "space_group": "C2/m", "property": "point defect", "of": {"defect": "N on O's site", "site": ["O", "2a", 0, 0, 0]}, "method": {"name": "HSE06 supercell at one k-point, with the atoms held where r²SCAN left them after a search in PBEsol, and corrected for its size", "program": "VASP 6.6.1, with our DFT code for the band gap and the permittivities, and pydefect 0.10.1 for the correction", "known_error": "Only two deep acceptors' levels were checked, which were 0.06 and 0.13 eV deeper than measured."}, "notes": ["The remaining notes are on the crystal's structure and ground state.", "A real form can lie above another if it is made at high pressure or temperature. DFT can also misrank two forms, as r²SCAN puts rutile above anatase, and hcp Co above bcc.", "The gap in r²SCAN is typically 20 to 30% too narrow, by our tests."], "caution": "Some of these results are doubtful; see the notes after them.", "structure": {"cell": {"a": 13.947, "b": 3.489, "c": 8.613, "beta": 100.2}, "sites": [["Y", "4i", 0.1353, 0, 0.4875], ["Y", "4i", 0.1906, 0, 0.137], ["Y", "4i", 0.4671, 0, 0.1866], ["O", "2a", 0, 0, 0], ["O", "4i", 0.0291, 0, 0.6569], ["O", "4i", 0.2934, 0, 0.3767], ["O", "4i", 0.3254, 0, 0.0302], ["O", "4i", 0.3724, 0, 0.7177]], "relaxed_in": "r²SCAN", "starting_structure": "a calculated one from the Materials Project"}, "values": {"host_band_gap_eV": 5.61, "stable_charges": [3, 0, -1], "further_charges_may_be_stable": true, "transition_levels": [{"charges": "+3/0", "above_valence_band_eV": 1.5, "below_conduction_band_eV": 4.11}, {"charges": "0/-1", "above_valence_band_eV": 2.0, "below_conduction_band_eV": 3.61}]}, "ground_state": {"method": "r²SCAN", "program": "our DFT code", "energy_above_hull_meV_per_atom": 34, "magnetic_order": "none"}, "notes_on_the_results": {"notes": ["Charges from +3 to −1 were calculated, in a supercell of 75 atoms whose images lie 10.2 Å apart. There, at one mean-value k-point, away from Γ, VASP relaxed 17 defect structures with PBEsol, and then, with r²SCAN, the best at each charge that the defect held. A relaxation stops, often at its first step in the second functional, once it is predicted to gain under 4 meV more in the first or 8 meV in the second, and that gain is counted. One that runs out of steps may have up to 50 meV left. The size correction (after Kumagai and Oba) uses a static permittivity of 17 to 26 by axis. Of three sites it is on the one that is lowest at a charge of −1, by 0.47 and 0.53 eV in PBEsol. Its other charges were started only there, and on another site its levels may differ. Of the five sites that O has, only three were calculated.", "VASP then ran HSE06 on five of the defect's structures and on the perfect cell, with the atoms held. Those are the states that were stable in r²SCAN or might become so, and the hybrid hasn't tested any other charge. The valence-band top is the perfect cell's highest level, moved by r²SCAN's step from its k-point to the true top, and the gap of 5.6 eV is HSE06's by our DFT code.", "As the Fermi level rises through the gap, the defect's charge goes from +3 to 0, then −1. (+3/0) lies 1.50 eV above the valence-band top and 4.11 eV below the conduction-band bottom. It takes more than one electron at once (negative U), and there the charge +2 lies 0.24 eV higher and +1 lies 0.30 eV higher. (0/−1) lies 2.00 eV above the valence-band top and 3.61 eV below the conduction-band bottom.", "Counting from the valence-band top, the study from r²SCAN's energies, in the same gap, has (+3/0) at 1.34 eV; (0/−1) at 2.06 eV.", "At a charge of −1, it has 6 Y at 2.42 to 2.63 Å, where O had 6 Y at 2.47 to 2.71 Å. At a charge of 0, with one unpaired electron and 78% of the atoms' spin on one N, it has 6 Y at 2.51 to 2.74 Å and 4 O at 3.02 Å, where O had 6 Y at 2.47 to 2.71 Å and 4 O at 3.04 Å. At a charge of +3, it has 2 O at 1.48 Å and 3 Y at 2.22 to 2.57 Å, where O had 6 Y at 2.47 to 2.71 Å (of which 3 Y are now 3.72 to 4.27 Å away), and lies 1.7 Å off the site.", "No charge more positive than +3 was calculated, though it may reach one, so a level may be missing. Only the nearest neighbours are listed, so longer bonds may be left out.", "HSE06 often makes so wide a gap too narrow, by a few tenths of an eV or, in the widest, by over 2 eV, so levels may lie further from one edge or both than is given, and one just inside the true gap may be missed.", "The remaining notes are on the crystal's structure and ground state.", "The crystal lies 34 meV per atom above another structure of this formula, a measured one (COD 1513300) in space group Ia-3."]}, "run_times": {"this_property": ["Our DFT code, r²SCAN single point (15 atoms, 60 k-points): 8 s on 4 vCPUs (AMD EPYC).", "Our DFT code, HSE06 single point with band energies (15 atoms, 36 k-points, bands at 3 k-points): 51 s on 16 vCPUs (AMD EPYC).", "Our DFT code, r²SCAN single point with band energies (15 atoms, 108 k-points, bands at 4 k-points): 9 s on 4 vCPUs (AMD EPYC).", "Our DFT code, r²SCAN DFPT Γ-point phonons, permittivity and Born charges with their ground state (15 atoms, 60 k-points, further k-points of its own for the field's response): 31 s on 16 vCPUs (Intel Xeon).", "pydefect, finite-size charge corrections, 23 runs: 2 to 3 s each on 4 vCPUs, summing to 52 s.", "Its runs, timed or not, include those on the perfect crystal, and the semilocal search for the defect's structures."]}}